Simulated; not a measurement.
{"formula": "Ba2SbS3", "space_group": "Immm", "property": "plasma frequency and Fermi velocity", "method": {"name": "r²SCAN+rVV10", "program": "The DFT code and BoltzTraP2 26.3.1", "known_error": "In our tests on 28 metals, its plasma frequencies missed the measured ones by 13% in the median and were mostly too high, most of all in the magnets Fe and FeSn, at 1.7 and 2.6 times the measured."}, "notes": ["BoltzTraP2 interpolated the bands from 523 irreducible k-points. The sums over the Fermi surface are at 300 K, without spin–orbit coupling. The plasma frequency is Drude's, unscreened. All electrons are taken to have one mean free path λ, which isn't calculated. Correlations that make electrons heavier are left out."], "caution": "Some of these results are doubtful; see the notes after them.", "values": {"plasma_frequency_eV": 2.78, "rms_fermi_velocity_1e5_m_per_s": 6.77, "resistivity_times_mean_free_path_1e-16_ohm_m2": 45.1, "lowest_plasma_frequency_eV": 0.23, "highest_plasma_frequency_eV": 3.43, "resistivity_times_mean_free_path_along_best_axis_1e-16_ohm_m2": 28.2, "resistivity_times_mean_free_path_along_worst_axis_1e-16_ohm_m2": null}, "structure": {"cell": {"a": 4.105, "b": 5.151, "c": 16.569}, "sites": [["Ba", "4i", 0, 0, 0.3521], ["Sb", "2a", 0, 0, 0], ["S", "2d", 0.5, 0, 0.5], ["S", "4i", 0, 0, 0.1644]], "relaxed_in": "r²SCAN+rVV10", "starting_structure": "a calculated one from the Alexandria database"}, "ground_state": {"method": "r²SCAN+rVV10", "program": "dft", "energy_above_hull_meV_per_atom": 94, "magnetic_order": "none"}, "notes_on_the_results": {"notes": ["The plasma frequency is 3.43 eV along b, 3.37 along a and 0.23 along c, with a root mean square of 2.78. On their own k-mesh, these sums have 0.19 states per eV and atom at the Fermi level.", "The resistivity times λ is 28.2 × 10⁻¹⁶ Ω m² along b, 32.4 along a and 5000 along c, with a harmonic mean of 45.1. A product of over 999 isn't given as a value, since it is only rough, and the k-mesh's noise can make it far too low."]}, "run_times": {"this_property": ["r²SCAN+rVV10 single point with band energies (6 atoms, 288 k-points, bands at 80 k-points): 9 s on 4 vCPUs (AMD EPYC).", "r²SCAN+rVV10 single point with band energies, 4 runs (6 atoms, 288 k-points): from 6 s (bands at 197 k-points) to 10 s (bands at 523 k-points) on 16 vCPUs (AMD EPYC), summing to 35 s.", "BoltzTraP2, band interpolation and Boltzmann transport, 3 runs (6 atoms, 2 bands): from 3 s (80 irreducible k-points) to 4 s (197 irreducible k-points) on 4 vCPUs (AMD EPYC), summing to 10 s.", "Together these used 11 vCPU-minutes."]}}